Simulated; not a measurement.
{"formula": "CsAcMgS3", "space_group": "P2_1/m", "property": "relaxed structure and formation energy", "method": {"name": "r²SCAN+rVV10", "program": "dft", "known_error": "On compounds with a large volume per atom in our tests, it missed measured formation enthalpies by 0.06 eV per atom and volumes by 1.7% on average."}, "notes": ["A learned potential took the relaxation's first steps, and DFT finished it. No distortion of lower symmetry was looked for, except any that an order of spins or orbitals brings, so the crystal may be unstable against one.", "The values with spin–orbit coupling rest on a further run, with no atom moved. All the others leave it out.", "The hull is built from a list of measured and predicted phases of these elements, in the same method. Most of those were relaxed by a learned potential and then loosely by DFT, which in a few left the potential's cell as it was.", "A label such as S1 counts that element's sites, in the structure's order.", "The formation energy is relative to bcc Cs, hcp Mg, fcc Ac and orthorhombic S₈.", "Our list of phases has no other structure of this formula, so none was compared.", "Actinium has no stable isotope, so this crystal is radioactive.", "The gap in r²SCAN+rVV10 is typically 20 to 30% too narrow, by our tests."], "structure": {"cell": {"a": 9.622, "b": 4.382, "c": 9.945, "beta": 104.25}, "sites": [["Cs", "2e", 0.1878, 0.25, 0.2208], ["Mg", "2e", 0.0815, 0.25, 0.6038], ["Ac", "2e", 0.6607, 0.25, 0.151], ["S", "2e", 0.1276, 0.25, 0.8509], ["S", "2e", 0.5466, 0.25, 0.8485], ["S", "2e", 0.831, 0.25, 0.4672]], "relaxed_in": "r²SCAN+rVV10", "before_relaxation": {"source": "a calculated one from the Alexandria database", "space_group": "P2_1/m", "cell": {"a": 9.741, "b": 4.412, "c": 10.209, "beta": 105.45}, "sites": [["Cs", "2e", 0.1907, 0.25, 0.2179], ["Mg", "2e", 0.0809, 0.25, 0.6036], ["Ac", "2e", 0.6611, 0.25, 0.1507], ["S", "2e", 0.1293, 0.25, 0.8474], ["S", "2e", 0.545, 0.25, 0.8534], ["S", "2e", 0.8305, 0.25, 0.4642]]}}, "values": {"formation_energy_eV_per_atom": -1.951, "energy_above_hull_meV_per_atom": 77, "cohesive_energy_eV_per_atom": 4.56, "band_gap_eV": 3.39, "gap_is_direct": false, "least_direct_gap_eV": 3.44, "density_g_per_cm3": 3.93, "volume_Å3_per_atom": 33.87, "magnetic_order": "none", "formation_energy_with_spin_orbit_eV_per_atom": -1.949, "band_gap_with_spin_orbit_eV": 3.38, "least_direct_gap_with_spin_orbit_eV": 3.4, "dimensions_of_bonding": 3, "is_polar": false, "nearest_neighbours_Å": {"Mg–S": 2.39, "Ac–S": 2.94, "Cs–S": 3.56}, "neighbours": {"Cs": "7 S at 3.56 to 3.84 Å", "Mg": "4 S (1 at 2.39, 1 at 2.46 and 2 at 2.51 Å) [MgS₄ tetrahedron, angles 101 to 122°]", "Ac": "6 S at 2.94 to 3.17 Å [AcS₆ octahedron, angles 80 to 100°]", "S1": "1 Mg at 2.39 Å, 2 Ac at 2.99 Å and 3 Cs (1 at 3.58 and 2 at 3.67 Å)", "S2": "3 Ac (1 at 2.94 and 2 at 2.96 Å) and 2 Cs at 3.56 Å", "S3": "3 Mg (1 at 2.46 and 2 at 2.51 Å), 1 Ac at 3.17 Å and 2 Cs at 3.84 Å"}, "shortest_distances_of_other_pairs_Å": {"Mg–Mg": 3.15, "Mg–Ac": 3.73}, "lowest_mixture_of_other_formulas": [{"formula": "CsAcS2", "space_group": "P6_3/mmc", "share_of_atoms": 0.667, "formation_energy_eV_per_atom": -2.192, "structure_is_by_analogy": true}, {"formula": "MgS", "space_group": "Fm-3m", "share_of_atoms": 0.333, "formation_energy_eV_per_atom": -1.699, "structure_is_from": "the Materials Project"}], "energy_above_that_mixture_meV_per_atom": 77}, "notes_on_the_results": {"notes": ["Through its 4 S, Mg shares edges with 2 Mg and 2 Ac, and corners with 2 Mg (Mg–S–Mg 122°) and 1 Ac. Through its 6 S, Ac shares edges with 2 Mg and 4 Ac, and a corner with 1 Mg. That count leaves out Cs.", "No moments survive from a start with parallel spins.", "The band gap is indirect, from a point near k = (0.47, 0.27, 0.03) to Γ. The least direct gap lies at Γ. Here k is in the reciprocal axes of the conventional cell."]}, "run_times": {"relaxation_and_ground_state": ["The learned potential PET-MAD, first guess at the structure, which DFT may not use (12 atoms): 12 s on 4 vCPUs (AMD EPYC).", "r²SCAN+rVV10 single point, 2 runs (12 atoms): 36 s (16 k-points) and 87 s (24 k-points, spin-polarised) on 4 vCPUs (Intel Xeon).", "r²SCAN+rVV10 single point (12 atoms, 90 k-points): 13 s on 16 vCPUs (Intel Xeon).", "r²SCAN+rVV10 relaxation (12 atoms, 24 k-points, 7 steps): 62 s on 16 vCPUs (Intel Xeon).", "r²SCAN+rVV10 single point with band energies, 2 runs (12 atoms, 24 k-points): 14 s (bands at 38 k-points) and 20 s (bands at 69 k-points) on 16 vCPUs (Intel Xeon).", "r²SCAN+rVV10 single point with band energies (12 atoms, 24 k-points, bands at 15 k-points): 48 s on 4 vCPUs (Intel Xeon).", "r²SCAN+rVV10+SOC single point with band energies (12 atoms, 16 k-points, bands at 13 k-points): 1.8 min on 16 vCPUs (Intel Xeon).", "Together these used 70 vCPU-minutes."]}}